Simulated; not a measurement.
{"series": "The hops that limit the travel of guests between the sites in bixbyite Sc2O3, at the charge +4", "what_changes": "the guest", "about": "These values are gathered from the members' own records, and the series may have further members that aren't given here. A pair of members is compared in the methods that have both. The methods disagree on it if two put it in opposite orders, each by more than any stated margin, and it's otherwise too close to tell if one is within that margin. Signs are counted likewise. A percentage is null where the mean size is within the margin. Agreement between methods doesn't show that they're right.", "quantities": [{"quantity": "the migration volume, in Å³", "methods_and_checks": ["Plane-wave PAW DFT, from supercells' stresses, with each method on its own lattice. This kind missed its check against measurements. The main methods missed five measured migration volumes, all small, by 93% of their mean size on average. Only one was in a host with a gap, germanium, where r²SCAN has the right sign but over twice the size. No saddle's anisotropy was checked. A migration volume can depend on the supercell's size, mostly in oxides and Ge. In r²SCAN a larger supercell changed 13 of 77 migration volumes by over 10% and 0.5 Å³, with a median of 19% among those. Ten of them were among the 32 in oxides, and two among the five in Ge."], "members": [{"member": "an interstitial C", "note": "The atom that moves most is O."}, {"member": "an interstitial Ge", "note": "This volume depends on the supercell, as a larger one changed it by +1.9 Å³ in r²SCAN, or 16% of the host's volume per atom."}, {"member": "an interstitial Sn", "note": "In its lowest form the added Sn has taken a site of Sc, and the lattice nearby has made room for the Sc that it ousted.", "r²SCAN": 9.7, "HSE06": 10.0, "PBEsol": 9.1}, {"member": "an interstitial Zr", "note": "In its lowest form the added Zr has taken a site of Sc, and the lattice nearby has made room for the Sc that it ousted."}]}]}